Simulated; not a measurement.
{"formula": "MgAl2S4", "space_group": "R-3m", "property": "effective masses", "method": {"name": "r²SCAN+rVV10 without spin–orbit coupling or phonons, as the bare bands' conductivity masses, averaged over each edge's carriers at 300 K", "program": "The DFT code and BoltzTraP2 26.3.1", "known_error": "In our tests against HSE06 with spin–orbit coupling, r²SCAN's mean masses were 8% off for the electrons of 12 semiconductors and 13% off for the holes of nine, which were mostly too light."}, "notes": ["A carrier's mass is the harmonic mean over directions.", "The distance to the next band is the least at one k-point, among the states within 0.1 eV of the edge.", "Values are capped at 50 mₑ. A heavier mass is only rough, and the interpolation's noise can make it far too light.", "Coordinates of k are in the reciprocal axes of the conventional cell.", "The remaining notes are on the crystal's structure and ground state.", "The gap in r²SCAN+rVV10 is typically 20 to 30% too narrow, by our tests."], "values": {"electron_mass_mₑ": 0.48, "electron_masses_by_direction_mₑ": {"in the ab plane": 0.36, "along c": 1.7}, "electron_density_of_states_mass_mₑ": 1.5, "effective_density_of_conduction_states_at_300_K_per_cm3": 4.6e+19, "conduction_bottom_at": "zone-boundary point k = (0.5, 0, 0.5)", "distance_to_the_next_conduction_band_eV": 0.02, "hole_mass_mₑ": 2.4, "hole_masses_by_direction_mₑ": {"in the ab plane": 1.6, "along c": "over 50"}, "hole_density_of_states_mass_mₑ": 5.3, "effective_density_of_valence_states_at_300_K_per_cm3": 3.1e+20, "valence_top_at": "Γ", "distance_to_the_next_valence_band_eV": 0.0}, "structure": {"cell": {"a": 3.685, "c": 36.643}, "sites": [["Mg", "3a", 0, 0, 0], ["Al", "6c", 0, 0, 0.2369], ["S", "6c", 0, 0, 0.1224], ["S", "6c", 0, 0, 0.2957]], "relaxed_in": "r²SCAN+rVV10", "starting_structure": "a calculated one from the Materials Project"}, "ground_state": {"method": "r²SCAN+rVV10", "program": "dft", "energy_above_hull_meV_per_atom": 38, "magnetic_order": "none"}, "notes_on_the_results": {"notes": ["Holes, whose edge lies at Γ: 1.57 mₑ in the ab plane and 1400 along c, with a harmonic mean of 2.35. Their density-of-states mass, with all bands and valleys, is 5.30 mₑ. Two bands meet at the edge.", "The remaining notes are on the crystal's structure and ground state.", "The crystal lies 38 meV per atom above another structure of this formula, a measured one (COD 1536643) in space group Pnma."]}, "run_times": {"this_property": ["r²SCAN+rVV10 single point with band energies, 2 runs (7 atoms, 100 k-points): 4 s (bands at 1 k-point) and 7 s (bands at 49 k-points) on 4 vCPUs (AMD EPYC).", "r²SCAN+rVV10 single point with band energies, 5 runs (7 atoms, 100 k-points): from 4 s (bands at 258 k-points) to 7 s (bands at 320 k-points) on 16 vCPUs (AMD EPYC), summing to 30 s.", "BoltzTraP2, band interpolation and Boltzmann transport (7 atoms, 6 bands, 731 irreducible k-points): 38 s on 4 vCPUs (AMD EPYC).", "Together these used 11 vCPU-minutes."]}}